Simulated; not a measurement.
{"formula": "Hf6Ni7Ga16", "space_group": "Fm-3m", "property": "orbital make-up of the electronic states", "method": {"name": "r²SCAN, with Löwdin's projections of the states", "program": "our DFT code", "known_error": "In our tests on 61 crystals, our DFT code and VASP agreed within 0.05 eV on a centre and 1 point on a share nine times in ten, but another choice of orbitals often changes a share by 10 to 60% of itself, and typically moves a centre by 0.1 eV, or by 0.3 for an early metal's d and 0.7 for a metal's p."}, "notes": ["Our DFT code projects the states on free atoms' orbitals, made orthogonal by Löwdin's method, and our own script averages over energy, so counts and shares are approximate.", "A shell's centre is the mean energy of the middle 80% of its filled states, over all its element's atoms, and its marks are the means around their 10% and 90% points. Its count includes its share of the bonds, so a formally empty shell has one too.", "Energies are from the Fermi level, and states are counted down to −12 eV, or −17 for Hf 5d, Ga 4s and Ga 4p. A shell may have gaps between its marks, so its centre is a mean and needn't be a level. Weight in a distant band can pull a mark far out, and the centre too.", "Densities of states are of both spins, and are converged to about 5%, except beside narrow peaks and in dips. Those at the Fermi level are averaged over about 0.1 eV, so beside a steep edge they take in its tail.", "The rest of the states lies in shells that aren't named, such as most elements' outer s, or in no orbital, as between the atoms. Most metals' empty p shells aren't projected on, so their neighbours' counts and shares take in part of that weight.", "These states are calculated without spin–orbit coupling, which would split Hf 5d."], "structure": {"cell": {"a": 11.946}, "sites": [["Hf", "24e", 0.308, 0, 0], ["Ni", "4a", 0, 0, 0], ["Ni", "24d", 0, 0.25, 0.25], ["Ga", "32f", 0.1205, 0.1205, 0.1205], ["Ga", "32f", 0.3378, 0.3378, 0.3378]], "relaxed_in": "r²SCAN", "starting_structure": "a calculated one from the Materials Project"}, "values": {"filled_shells": {"Hf 5d": {"electrons_per_atom": 3.2, "centre_eV": -2.37, "lower_mark_eV": -6.6, "upper_mark_eV": -0.4}, "Ni 3d": {"electrons_per_atom": 8.9, "centre_eV": -2.37, "lower_mark_eV": -3.8, "upper_mark_eV": -1.2}, "Ga 4s": {"electrons_per_atom": 1.0, "centre_eV": -7.4, "lower_mark_eV": -11.0, "upper_mark_eV": -3.1}, "Ga 4p": {"electrons_per_atom": 2.3, "centre_eV": -4.3, "lower_mark_eV": -9.2, "upper_mark_eV": -1.1}}, "states_at_the_fermi_level_per_eV_per_atom": 0.3, "mean_states_per_eV_per_atom_in_ranges_from_the_fermi_level": {"−1.5 to 0 eV": 0.54, "−0.3 to 0 eV": 0.38, "0 to 0.3 eV": 0.23, "0 to 1.5 eV": 0.37}, "shares_at_the_fermi_level_percent": {"Hf 5d": 36, "Ga 4p": 30, "Ni 3d": 22, "Ga 4s": 6, "the rest": 5}, "states_at_the_fermi_level_per_eV_per_atom_of_its_element": {"Hf 5d": 0.53, "Ni 3d": 0.27, "Ga 4s": 0.034, "Ga 4p": 0.17}}, "ground_state": {"method": "r²SCAN", "program": "our DFT code", "energy_above_hull_meV_per_atom": 42, "magnetic_order": "none"}, "notes_on_the_results": {"notes": ["Within 1.5 eV of the Fermi level the density of states, per eV and atom and averaged over about 0.1 eV, is highest (0.86) at −1.40 eV. Within 1.5 eV of the Fermi level it is lowest (0.21) at +0.30 eV."]}, "run_times": {"this_property": ["Our DFT code, r²SCAN single point with density of states (29 atoms, 5×5×5 k-mesh, 10×10×10 k-mesh for the density of states): 57 s on 16 vCPUs (AMD EPYC)."]}}